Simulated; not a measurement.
{"formula": "CrNiRuRh", "space_group": "Pmmm", "property": "optical response and colour of a metal", "method": {"name": "r²SCAN", "program": "dft", "known_error": "In our tests on 21 metals, its reflectance near 633 nm missed the measured one by 4 percentage points in the median, but by 19 to 28 in copper, TiN and AuAl₂, and in an earlier test by 38 in VN."}, "notes": ["The spectrum is that of independent particles, without local fields or spin–orbit coupling. The free electrons' damping isn't calculated, but taken as 0.1 eV. The transitions between bands are smeared by 0.1 eV, and their lifetimes, which would smooth peaks and dips, are left out.", "A reflectance is a flat surface's at normal incidence, and the colour is that of its mirror reflection in daylight. They and ε are means over polarisations. The film is free-standing and has that mean ε, and the sunlight is AM1.5G. The sphere is far smaller than the wavelength, and a value for a range is a mean over photon energy.", "These are the figures of the magnetic order that is given, and can change much with that order. The plasma energy and colour can be far off if the moments are false.", "The lowest plasmon is taken as the first energy at which ε₁ rises through zero with an ε₂ under 2, or under 5 if that zero is sharp. The strongest peak of energy loss can lie far higher. Over 8 eV ε₁ often grazes zero, so the plasmon can be many eV wide, and another zero could have counted. Its energy hasn't been tested against measurement.", "The remaining notes are on the crystal's structure and ground state.", "r²SCAN puts the magnetic metals Cr, Fe and Co too low in energy beside many of their compounds, so one that has been made can seem unstable, most of all where that element is among its competing phases.", "r²SCAN can give a metal moments that are too large, or that the real one lacks, and can choose the wrong order."], "caution": "The crystal's structure or ground state is in some doubt; see the notes after the results.", "structure": {"cell": {"a": 3.653, "b": 3.735, "c": 3.78}, "sites": [["Cr", "1a", 0, 0, 0], ["Ni", "1g", 0, 0.5, 0.5], ["Ru", "1f", 0.5, 0.5, 0], ["Rh", "1d", 0.5, 0, 0.5]], "relaxed_in": "r²SCAN", "starting_structure": "a calculated one from the Alexandria database"}, "values": {"unscreened_plasma_energy_of_free_electrons_eV": 4.98, "least_unscreened_plasma_energy_over_polarisations_eV": 4.65, "polarisation_of_plasmon_and_onset": "along c", "lowest_plasmon_eV": 9.31, "interband_onset_eV": null, "reflectance_percent": {"450 nm": 69, "550 nm": 68, "633 nm": 67, "650 nm": 67}, "permittivity_at_633_nm": {"ε1": -2.1, "ε2": 48}, "interband_ε2": {"0.5 eV": 84, "0.75 eV": 58, "1 eV": 53, "1.25 eV": 48, "1.5 eV": 46, "2 eV": 47, "3 eV": 25, "5 eV": 5.8}, "plasmonic_quality_−ε1/ε2_at_633_nm": 0.04, "colour_CIELAB": {"L*": 86, "a*": 0, "b*": -1, "C*": 1}, "sunlight_absorbed_by_an_opaque_piece_percent": 32, "daylight_through_a_10_nm_film_percent": 8, "width_of_hyperbolic_range_eV": 0.0, "absorption_of_a_small_sphere_in_water_um2_per_um3": {"400 to 700 nm": 7.1, "700 to 1350 nm": 2.8}, "mean_interband_ε2_from_800_to_2500_nm": 54}, "ground_state": {"method": "r²SCAN", "program": "dft", "energy_above_hull_meV_per_atom": 83, "magnetic_order": "ferrimagnetic"}, "notes_on_the_results": {"notes": ["The free electrons' plasma energy is 4.98 eV (4.7 along a, 5.1 along b and 5.2 along c). The plasmon is given for light polarised along c, where the crystal conducts best. That polarisation's ε₁ first rises through zero at 1.22 eV, but with an ε₂ of 49 that is too damped to count as a plasmon. The lowest zero that is sharp, or has little loss, is the plasmon at 9.31 eV.", "For light polarised along c, the ε₂ of the transitions between bands is already over 1 at 0.3 eV, the lowest energy that is looked at, so no onset is given. A clear window, in which it stays under 1 just above the plasmon, is looked for only where the plasmon lies under 5 eV.", "At 633 nm, by axis, ε is 3.7 + 53i along a, −5.2 + 45i along b and −4.8 + 46i along c.", "The absorption of a small sphere of it in water has no strong, clear peak between 0.5 and 5 eV, but rises to 72 μm² per μm³ by 5 eV. The sphere's plasmon needs ε₁ near −3.5 and a small ε₂.", "From 0.86 eV to 1.48 eV, ε₁ is negative for one polarisation and positive for another, and that is the widest of several such stretches. But to count as hyperbolic it has to be larger in size than ε₂ in both, and no such range is 0.05 eV wide. Within that stretch it comes nearest at 1.00 eV, where ε is 13 + 41i along a, −6.4 + 66i along b and −2.8 + 59i along c.", "The remaining notes are on the crystal's structure and ground state.", "The ground state leaves out spin–orbit coupling, which is strong on Ru, and can change or remove the moments, and with them the order and any gap."]}, "run_times": {"this_property": ["r²SCAN single point with independent-particle optics (4 atoms, 4,056 k-points, 2,028-point k-mesh for the optics, 74 bands, k·p interpolation between the k-points, spin-polarised): 90 s on 16 vCPUs (Intel Xeon)."]}}